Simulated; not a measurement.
{"formula": "WSe2", "space_group": "P6_3/mmc", "property": "the electronic and static permittivities, Born charges and optical vibrations at Γ", "method": {"name": "the dielectric response, starting from the crystal as relaxed in PBE", "program": "our DFT code", "run_in": "PBE", "as_run": ["Our DFT code calculated the response to a field and the vibrations at Γ by perturbation theory in PBE, for the relaxed crystal. The k-mesh may be coarse for the vibrations. It wasn't refined further, since a small error in their forces would change the static permittivity by under 4%."], "by_quantity": ["birefringence: PBE, of the electrons alone, at long wavelengths; in size", "refractive index: PBE, of the electrons alone, at long wavelengths"], "in_general": "Perturbation theory gives the electronic permittivity and, except in most magnets, the Born charges. Where it can't take the ground state's functional, another stands in. Harmonic vibrations give the ions' part. Against measurements, r²SCAN's electronic permittivity was typically 5% off (HSE06's 2%), at worst 31% high or 66% low, and the top frequency 3%. Across 120 crystals, r²SCAN's static permittivity was typically 4% off below 20, and 21% above. Our DFT code gives the electrons' response and force constants. A repeat uses VASP. Our own scripts take slopes where runs give only forces or Berry phases, impose symmetry and sum rules, find the modes, and apply Gonze and Lee's formulas."}, "notes": ["Our DFT code calculated the response to a field and the vibrations at Γ by perturbation theory in PBE, for the relaxed crystal. The k-mesh may be coarse for the vibrations. It wasn't refined further, since a small error in their forces would change the static permittivity by under 4%."], "caution": "Some of these results are doubtful; see the notes after them.", "values": {"electronic_permittivity": 10.02, "static_permittivity": 10.1, "refractive_index": 3.165, "birefringence": 1.652, "lowest_optical_vibration_at_Γ_in_cm⁻¹": 4, "highest_vibration_at_Γ_without_the_longitudinal_shift_in_cm⁻¹": 299, "highest_vibration_at_Γ_with_the_longitudinal_shift_in_cm⁻¹": 299}, "structure": {"cell": {"a": 3.321, "c": 15.251}, "sites": [["W", "2c", "1/3", "2/3", 0.25], ["Se", "4f", "1/3", "2/3", 0.64]], "relaxed_in": "PBE", "starting_structure": "a measured one from the Crystallography Open Database"}, "notes_on_the_results": {"notes": ["Electronic permittivity ε∞, with the ions held: 13.09 in the plane of a and b and 3.87 along c, with a mean of 10.02. Well below the gap and above the vibrations, the mean gives a refractive index of 3.165, and the birefringence is 1.652, with the lower index for a field along c.", "Born charges in e, as means over directions: W −0.89 (principal values −1.17, −1.17 and −0.34), Se +0.45 (principal values +0.17, +0.59 and +0.59).", "Static permittivity, with the ions free and the cell held: 13.3 in the plane of a and b and 3.88 along c, with a mean of 10.1. Of the 0.13 that the ions add to the mean, 0.13 comes from the vibration at 239 cm⁻¹ (kinetic energy 54% Se and 46% W). The polar vibrations' mean frequency, weighted by what each adds and taken over inverse squares, is 240 cm⁻¹.", "Optical vibrations at Γ, without the longitudinal shift, in cm⁻¹: 4 (×2), 6, 168 (×2), 168 (×2), 239* (×2), 239 (×2), 241, 241, 298*, 299. Those marked * are infrared-active. The lowest one's kinetic energy is 54% W and 46% Se, and the highest one's 54% Se and 46% W. With the field that a long polar wave brings, the highest frequency in any direction is 299 cm⁻¹.", "The lowest frequency is too near zero to tell whether the crystal would distort, since for such a vibration a real one under 20 cm⁻¹ can't be told from an imaginary one."], "on_the_method": {"caveats": ["The lowest frequency is too near zero to tell whether the crystal would distort, since for such a vibration a real one under 20 cm⁻¹ can't be told from an imaginary one.", "Its layers, chains or molecules are all but unbound in this functional, so its volume probably depends on where the relaxation stopped."]}}, "run_times": {"this_calculation": ["Our DFT code, PBE DFPT Γ-point phonons, permittivity and Born charges with their ground state (6 atoms, 128 k-points, 128-point k-mesh for the field's response in a reduced basis): 2.3 min on 4 vCPUs (Intel Xeon)."]}}